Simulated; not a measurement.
{"formula": "Ti5Fe4Pt", "space_group": "P4/mmm", "property": "Bader charges", "method": {"name": "r²SCAN, with Bader's analysis of the density", "program": "our DFT code", "known_error": "In our tests on over 100 crystals, our DFT code's and VASP's mean charges of an element differed by 0.01 e in the median, and by about 0.3 e at most, in perchlorates, where our DFT code's match a calculation with all the electrons."}, "notes": ["Sites are numbered by element in the order of the structure's list, and are given only where an element's atoms differ by 0.05 e or more.", "A Bader charge is not an oxidation state: in a salt it's usually smaller, and in an alloy it also counts how the atoms share the space.", "Our own script averages the atoms' charges, and gives any maximum of the density on a bond between two like atoms of a non-metal or metalloid to those atoms.", "Electrons between the atoms, as in an electride, count as an atom's unless the density has a maximum there.", "The values leave out spin–orbit coupling.", "The remaining notes are on the crystal's structure and ground state.", "r²SCAN puts the magnetic metals Cr, Fe and Co too low in energy beside many of their compounds, so one that has been made can seem unstable, most of all where that element is among its competing phases.", "r²SCAN can give a metal moments that are too large, or that the real one lacks, and can choose the wrong order."], "caution": "The crystal's structure or ground state is in some doubt; see the notes after the results.", "structure": {"cell": {"a": 3.032, "c": 15.175}, "sites": [["Ti", "1a", 0, 0, 0], ["Ti", "2g", 0, 0, 0.1961], ["Ti", "2g", 0, 0, 0.3889], ["Fe", "2h", 0.5, 0.5, 0.0989], ["Fe", "2h", 0.5, 0.5, 0.2986], ["Pt", "1d", 0.5, 0.5, 0.5]], "relaxed_in": "r²SCAN", "starting_structure": "a calculated one from the Alexandria database"}, "values": {"mean_charges_e": {"Ti": 1.27, "Fe": -1.2, "Pt": -1.55}, "charges_of_unlike_sites_e": {"Ti1": 1.2, "Ti2": 1.22, "Ti3": 1.35, "Fe1": -1.22, "Fe2": -1.17}, "mean_basin_volumes_Å3": {"Ti": 10.1, "Fe": 16.9, "Pt": 21.5}}, "ground_state": {"method": "r²SCAN", "program": "our DFT code", "energy_above_hull_meV_per_atom": 42, "magnetic_order": "ferrimagnetic", "kind_of_order_is_decided_in_this_method": false}, "notes_on_the_results": {"notes": ["The remaining notes are on the crystal's structure and ground state.", "The magnetic order is undecided, since the lowest states are too close to rank with confidence."]}, "run_times": {"this_property": ["Our DFT code, r²SCAN single point with Bader charges (10 atoms, 676 k-points, spin-polarised): 61 s on 16 vCPUs (AMD EPYC)."]}}